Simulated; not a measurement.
{"formula": "MgCu2", "space_group": "Fd-3m", "property": "Bader charges", "method": {"name": "r²SCAN, with Bader's analysis of the density", "program": "our DFT code", "known_error": "In our tests on over 100 crystals, our DFT code's and VASP's mean charges of an element differed by 0.01 e in the median, and by about 0.3 e at most, in perchlorates, where our DFT code's match a calculation with all the electrons."}, "notes": ["A Bader charge is not an oxidation state: in a salt it's usually smaller, and in an alloy it also counts how the atoms share the space.", "Our own script averages the atoms' charges, and gives any maximum of the density on a bond between two like atoms of a non-metal or metalloid to those atoms.", "Electrons between the atoms, as in an electride, count as an atom's unless the density has a maximum there."], "structure": {"origin_choice": 2, "cell": {"a": 6.957}, "sites": [["Mg", "8a", 0.125, 0.125, 0.125], ["Cu", "16d", 0.5, 0.5, 0.5]], "relaxed_in": "r²SCAN", "starting_structure": "a measured one from the Crystallography Open Database"}, "values": {"mean_charges_e": {"Mg": 1.56, "Cu": -0.78}, "mean_basin_volumes_Å3": {"Mg": 6.2, "Cu": 17.9}}, "ground_state": {"method": "r²SCAN", "program": "our DFT code", "energy_above_hull_meV_per_atom": 0, "magnetic_order": "none"}, "run_times": {"this_property": ["Our DFT code, r²SCAN single point with Bader charges (6 atoms, 1,024 k-points): 4 s on 4 vCPUs (AMD EPYC)."]}}